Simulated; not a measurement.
{"formula": "BaCaInGa", "space_group": "F-43m", "property": "orbital make-up of the electronic states", "method": {"name": "r²SCAN, with Löwdin's projections of the states", "program": "our DFT code", "known_error": "In our tests on 61 crystals, our DFT code and VASP agreed within 0.05 eV on a centre and 1 point on a share nine times in ten, but another choice of orbitals often changes a share by 10 to 60% of itself, and typically moves a centre by 0.1 eV, or by 0.3 for an early metal's d and 0.7 for a metal's p."}, "notes": ["Our DFT code projects the states on free atoms' orbitals, made orthogonal by Löwdin's method, and our own script averages over energy, so counts and shares are approximate.", "A shell's centre is the mean energy of the middle 80% of its filled states, over all its element's atoms, and its marks are the means around their 10% and 90% points. Its count includes its share of the bonds, so a formally empty shell has one too.", "Energies are from the Fermi level, and states are counted down to −17 eV. A shell may have gaps between its marks, so its centre is a mean and needn't be a level. Weight in a distant band can pull a mark far out, and the centre too.", "Densities of states are of both spins, and are converged to about 5%, except beside narrow peaks and in dips. Those at the Fermi level are averaged over about 0.1 eV, so beside a steep edge they take in its tail.", "The rest of the states lies in shells that aren't named, such as most elements' outer s, or in no orbital, as between the atoms. Most metals' empty p shells aren't projected on, so their neighbours' counts and shares take in part of that weight.", "The empty d shells of Ba and Ca are projected on for the shares, and not for the counts.", "The d shells of Ba and Ca are wide enough to take in part of the neighbours' states, so their weight at the Fermi level can be too high.", "These states are calculated without spin–orbit coupling, which would split Ba 5p and In 5p."], "values": {"filled_shells": {"Ba 5p": {"electrons_per_atom": 5.9, "centre_eV": -13.61, "lower_mark_eV": -13.8, "upper_mark_eV": -13.1}, "In 5s": {"electrons_per_atom": 1.6, "centre_eV": -5.1, "lower_mark_eV": -6.1, "upper_mark_eV": -3.5}, "In 5p": {"electrons_per_atom": 2.7, "centre_eV": -1.2, "lower_mark_eV": -4.7, "upper_mark_eV": -0.3}, "Ga 4s": {"electrons_per_atom": 1.7, "centre_eV": -5.59, "lower_mark_eV": -6.4, "upper_mark_eV": -3.5}, "Ga 4p": {"electrons_per_atom": 2.6, "centre_eV": -1.2, "lower_mark_eV": -4.2, "upper_mark_eV": -0.4}}, "states_at_the_fermi_level_per_eV_per_atom": 0.43, "mean_states_per_eV_per_atom_in_ranges_from_the_fermi_level": {"−1.5 to 0 eV": 0.76, "−0.3 to 0 eV": 0.45, "0 to 0.3 eV": 0.54, "0 to 1.5 eV": 0.55}, "shares_at_the_fermi_level_percent": {"Ga 4p": 28, "In 5p": 28, "Ba 5d": 17, "Ca 3d": 14, "Ga 4s": 3, "In 5s": 2, "the rest": 7}, "states_at_the_fermi_level_per_eV_per_atom_of_its_element": {"Ba 5d": 0.3, "Ca 3d": 0.25, "In 5s": 0.034, "In 5p": 0.48, "Ga 4s": 0.055, "Ga 4p": 0.48}}, "structure": {"cell": {"a": 7.966}, "sites": [["Ba", "4a", 0, 0, 0], ["Ca", "4b", 0.5, 0.5, 0.5], ["In", "4c", 0.25, 0.25, 0.25], ["Ga", "4d", 0.75, 0.75, 0.75]], "relaxed_in": "r²SCAN", "starting_structure": "a calculated one from the Alexandria database"}, "ground_state": {"method": "r²SCAN", "program": "our DFT code", "energy_above_hull_meV_per_atom": 125, "magnetic_order": "none"}, "notes_on_the_results": {"notes": ["Within 1.5 eV of the Fermi level the density of states, per eV and atom and averaged over about 0.1 eV, is highest (1.00) at −1.05 eV. It stays above half of that from −1.63 to −0.23 eV, which reaches beyond those 1.5 eV. Within 1.5 eV of the Fermi level it is lowest (0.38) at +0.05 eV."]}, "run_times": {"this_property": ["Our DFT code, r²SCAN single point with density of states, 2 runs (4 atoms, 8×8×8 k-mesh, 14×14×14 k-mesh for the density of states): 20 to 25 s each on 4 vCPUs (AMD EPYC).", "Of these, the runs added for the analysis of the shells (methods run: r²SCAN) used 80 vCPU-seconds.", "Of these, the runs added for the analysis of the Fermi level (methods run: r²SCAN) used 1.7 vCPU-minutes.", "A calculation may also rest on runs that weren't added for it."]}}